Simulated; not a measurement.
{"formula": "SrLaC4", "space_group": "C2/m", "property": "relaxed structure and formation energy", "method": {"name": "r²SCAN", "program": "dft", "known_error": "On alloys and other crystals with few anions or none in our tests, it missed measured formation enthalpies by 0.05 eV per atom and volumes by 1.5% on average. Its competing phases and elements may have used any of our builds. Put on one zero, their energies agreed within 0.13 meV per atom in nine of ten, but about one magnetic run in fifty ended in another state."}, "notes": ["A learned potential took the relaxation's first steps, and DFT finished it. No distortion of lower symmetry was looked for, except any that an order of spins or orbitals brings, so the crystal may be unstable against one.", "The hull is built from a list of measured and predicted phases of these elements, in the same method. Most of those were relaxed by a learned potential and then loosely by DFT, which in a few left the potential's cell as it was.", "The states at the Fermi level are averaged over about 0.1 eV.", "A label such as C1 counts that element's sites, in the structure's order.", "Our list of phases has no other structure of this formula, so none was compared."], "structure": {"cell": {"a": 7.728, "b": 4.004, "c": 7.845, "beta": 117.9}, "sites": [["Sr", "2a", 0, 0, 0], ["La", "2d", 0, 0.5, 0.5], ["C", "4i", 0.197, 0, 0.7879], ["C", "4i", 0.2921, 0, 0.6924]], "relaxed_in": "r²SCAN", "before_relaxation": {"source": "a calculated one from the Alexandria database", "space_group": "C2/m", "cell": {"a": 7.729, "b": 4.016, "c": 7.854, "beta": 117.82}, "sites": [["Sr", "2a", 0, 0, 0], ["La", "2d", 0, 0.5, 0.5], ["C", "4i", 0.1956, 0, 0.7869], ["C", "4i", 0.2915, 0, 0.6907]]}}, "values": {"formation_energy_eV_per_atom": -0.213, "energy_above_hull_meV_per_atom": 25, "cohesive_energy_eV_per_atom": 6.24, "band_gap_eV": 0.0, "states_at_fermi_level_per_eV_per_atom": 0.19, "unenhanced_sommerfeld_coefficient_mJ_per_K2_per_mol_of_atoms": 0.44, "density_g_per_cm3": 4.25, "volume_Å3_per_atom": 17.87, "magnetic_order": "none", "dimensions_of_bonding": 3, "is_polar": false, "nearest_neighbours_Å": {"C–C": 1.27, "La–C": 2.67, "Sr–C": 2.73}, "neighbours": {"Sr": "10 C (2 at 2.73, 4 at 2.93 and 4 at 2.96 Å)", "La": "10 C (2 at 2.67, 4 at 2.86 and 4 at 2.87 Å)", "C1": "1 C at 1.27 Å, 3 Sr (1 at 2.73 and 2 at 2.93 Å) and 2 La at 2.87 Å", "C2": "1 C at 1.27 Å, 3 La (1 at 2.67 and 2 at 2.86 Å) and 2 Sr at 2.96 Å"}, "lowest_mixture_of_other_formulas": [{"formula": "Sr2C3", "space_group": "C2/m", "share_of_atoms": 0.417, "formation_energy_eV_per_atom": -0.172, "structure_is_from": "our own calculations"}, {"formula": "LaC2", "space_group": "I4/mmm", "share_of_atoms": 0.375, "formation_energy_eV_per_atom": -0.322, "structure_is_from": "the Materials Project"}, {"formula": "LaC4", "space_group": "C2/m", "share_of_atoms": 0.208, "formation_energy_eV_per_atom": -0.221, "structure_is_from": "our own calculations"}], "energy_above_that_mixture_meV_per_atom": 25}, "notes_on_the_results": {"notes": ["Through its 10 C, Sr shares faces with 2 Sr and 2 La, and edges with 4 Sr and 8 La. Through its 10 C, La shares faces with 2 Sr and 2 La, and edges with 8 Sr and 4 La.", "The formation energy is relative to fcc Sr (ferromagnetic in r²SCAN, unlike the real metal; the moments lower that metal by about 8 meV per Sr atom), double hcp La and graphite.", "No moments survive from a start with parallel spins."]}, "run_times": {"relaxation_and_ground_state": ["The learned potential PET-MAD, first guess at the structure, which DFT may not use (6 atoms): 13 s on 4 vCPUs (AMD EPYC).", "r²SCAN single point, 4 runs (6 atoms): from 5 s (288 k-points, light settings) to 12 s (864 k-points) on 4 vCPUs, summing to 32 s.", "r²SCAN relaxation (6 atoms, 405 k-points, 6 steps): 8 s on 16 vCPUs (AMD EPYC).", "r²SCAN single point with band energies (6 atoms, 450 k-points, bands at 548 k-points): 7 s on 16 vCPUs (AMD EPYC).", "Together these used 7.0 vCPU-minutes."]}}